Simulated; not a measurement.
{"formula": "K2CdPu3O12", "space_group": "P2/c", "property": "effective masses", "method": {"name": "r²SCAN without spin–orbit coupling or phonons, as the bare bands' conductivity masses, averaged over each edge's carriers at 300 K", "program": "The DFT code and BoltzTraP2 26.3.1"}, "notes": ["A carrier's mass is the harmonic mean over directions.", "The distance to the next band is the least at one k-point, among the states within 0.1 eV of the edge.", "A density-of-states mass is that of one band with both spins which would hold as many carriers.", "The moments are held in their order, which a real crystal may have lost at 300 K. Another order, even of nearly the same energy, can halve or double a heavy mass.", "Values are capped at 50 mₑ. A heavier mass is only rough, and the interpolation's noise can make it far too light.", "In reality an actinide's 5f bands are much changed by spin–orbit coupling and by correlation, which are left out, so the figures for any edge that is made of them are only a rough guide.", "Coordinates of k are in the reciprocal axes of the conventional cell.", "The remaining notes are on the crystal's structure and ground state.", "A partly filled 5f shell has several states in r²SCAN, and a calculation can end in one that is up to 0.1 eV per atom above the lowest, with another gap and another ranking of the magnetic orders. An order of the 5f electrons can distort a crystal far more here than it really does: in our tests it strained a cubic one by 3.5%.", "r²SCAN puts the filled 5f levels of plutonium too high and the empty ones too low, so the real gap may be much wider than r²SCAN's, as it was by 1.5 to 2 eV in our tests of three dioxides.", "With spin–orbit coupling a gap in r²SCAN is usually too narrow, so it needn't be nearer the real one than the gap without.", "r²SCAN can choose the wrong magnetic order, or give one to a crystal that really has none."], "caution": "Some of these results are doubtful; see the notes after them.", "values": {"electron_mass_mₑ": 5.8, "electron_masses_by_direction_mₑ": {"along b": 2.5, "at 21° from the normal to the bc plane": 9.4, "at 2° from [10−1]": "over 50"}, "electron_density_of_states_mass_mₑ": 6.2, "effective_density_of_conduction_states_at_300_K_per_cm3": 3.9e+20, "conduction_bottom_at": "zone-boundary point k = (0.5, 0, 0)", "distance_to_the_next_conduction_band_of_its_spin_eV": 0.0, "distance_to_the_conduction_bottom_of_the_other_spin_eV": 0.19, "hole_mass_mₑ": 46, "hole_masses_by_direction_mₑ": {"at 21° from the normal to the bc plane": 20, "along b": "over 50", "at 2° from [10−1]": "over 50"}, "hole_density_of_states_mass_mₑ": 13, "effective_density_of_valence_states_at_300_K_per_cm3": 1.2e+21, "valence_top_at": "zone-boundary point k = (0, 0.5, 0)", "distance_to_the_next_valence_band_of_its_spin_eV": 0.0, "distance_to_the_valence_top_of_the_other_spin_eV": 0.31}, "structure": {"cell": {"a": 7.297, "b": 7.825, "c": 11.498, "beta": 117.89}, "sites": [["K", "4g", 0.3023, 0.2466, 0.3374], ["Cd", "2e", 0, 0.7767, 0.25], ["Pu", "2a", 0, 0, 0], ["Pu", "2c", 0, 0.5, 0], ["Pu", "2f", 0.5, 0.7409, 0.25], ["O", "4g", 0.0065, 0.2397, 0.0747], ["O", "4g", 0.1439, 0.4305, 0.9117], ["O", "4g", 0.2015, 0.0584, 0.9556], ["O", "4g", 0.2233, 0.0863, 0.6922], ["O", "4g", 0.2566, 0.4679, 0.6686], ["O", "4g", 0.4845, 0.2602, 0.5926]], "relaxed_in": "r²SCAN", "starting_structure": "a calculated one from the Alexandria database"}, "ground_state": {"method": "r²SCAN", "program": "dft", "energy_above_hull_meV_per_atom": 57, "magnetic_order": "ferromagnetic", "kind_of_order_is_decided_in_this_method": false}, "notes_on_the_results": {"notes": ["Electrons, whose edge lies at the zone-boundary point k = (0.5, 0, 0): 2.49 mₑ along b, 9.41 at 21° from the normal to the bc plane and 97 at 2° from [10−1], with a harmonic mean of 5.80. Their density-of-states mass, that of one band with both spins which would hold as many carriers as all their valleys do, is 6.22 mₑ. At the edge's own wavevector, the next band of its spin lies 0.04 eV higher. Among the states within 0.1 eV of the edge, that vertical distance falls to zero. The other spin's edge lies about 0.19 eV higher.", "Holes, whose edge lies at the zone-boundary point k = (0, 0.5, 0): 20.1 mₑ at 21° from the normal to the bc plane, 85 along b and 290 at 2° from [10−1], with a harmonic mean of 46.1. Their density-of-states mass, that of one band with both spins which would hold as many carriers as all their valleys do, is 13.4 mₑ. At the edge's own wavevector, the next band of its spin lies 0.08 eV lower. Among the states within 0.1 eV of the edge, that vertical distance falls to zero. The other spin's edge lies about 0.31 eV lower.", "HSE06 puts the conduction bottom at Γ, so the electrons' masses may differ from these.", "HSE06 puts the valence top at Γ, so the holes' masses may differ from these.", "The gap of these bands, 1.21 eV, is well under HSE06's, 2.66, so their edges may be other states than the real ones, or have other shapes.", "The remaining notes are on the crystal's structure and ground state.", "The crystal's relaxation began in space group R-3m with 18 atoms in the primitive cell, and didn't keep that symmetry.", "The ground state's moments on plutonium are the spins alone, without the orbital moments that spin–orbit coupling brings. The real moments on plutonium, and their order, may be quite different, or they may vanish.", "The magnetic order is undecided, since an order that lay near or below parallel spins in rougher runs has no final run on this structure.", "The ground state's band edges weren't searched for again with spin–orbit coupling, so its gap with that may be too wide."], "on_the_method": {"known_error": "We have no test on magnets or on bands as narrow as its electrons' and holes', whose masses depend strongly on the functional, and whose real carriers often hop as small polarons."}}, "run_times": {"this_property": ["r²SCAN single point with band energies, 7 runs (36 atoms, 72 k-points, spin-polarised): from 7.7 min (bands at 32 k-points) to 23 min (bands at 223 k-points) on 16 vCPUs (Intel Xeon), summing to 1.7 h.", "BoltzTraP2, band interpolation and Boltzmann transport (36 atoms, 21 bands, 280 irreducible k-points): 4 s on 4 vCPUs (AMD EPYC).", "Together these used 28 vCPU-hours."]}}